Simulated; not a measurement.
{"formula": "Cu2GaF6", "space_group": "Pnnm", "property": "lattice thermal conductivity", "of": {"temperature_K": 600}, "method": {"name": "the phonons' Boltzmann equation with three-phonon, four-phonon and isotope scattering but none by electrons or spins, and wave-like tunnelling between branches, on forces from r²SCAN", "program": "The DFT code, phono3py 4.13 and FourPhonon 1.3, with our own scripts for the force constants", "known_error": "In our tests near 300 K, some in PBEsol, crystals that were too anharmonic for this method or had imaginary modes came out at 0.3 to 4 times the measured value."}, "notes": ["The crystal is taken as perfectly ordered, and any mixing of its elements on one kind of site, as in a solid solution, would usually lower the conductivity, and greatly if their masses differ widely.", "An element's sites are numbered in the order in which the structure lists them.", "The supercells' electrons are smeared by 0.2 eV, which weakens any anomaly that comes from the Fermi surface.", "Wavevectors q are in the reciprocal axes of the conventional cell.", "The remaining notes are on the crystal's structure and ground state.", "r²SCAN can choose the wrong magnetic order, or give one to a crystal that really has none."], "caution": "Some of these results are doubtful; see the notes after them.", "structure": {"cell": {"a": 4.852, "b": 5.465, "c": 8.558}, "sites": [["Cu", "4e", 0, 0, 0.1898], ["Ga", "2c", 0, 0.5, 0], ["F", "4g", 0.1745, 0.1847, 0], ["F", "8h", 0.2326, 0.6299, 0.1565]], "relaxed_in": "r²SCAN", "starting_structure": "a calculated one from the Alexandria database"}, "values": {"conductivity_W_per_m_K": null}, "ground_state": {"method": "r²SCAN", "program": "dft", "energy_above_hull_meV_per_atom": 73, "magnetic_order": "ferromagnetic", "kind_of_order_is_decided_in_this_method": false}, "notes_on_the_results": {"notes": ["The conductivity isn't settled, since in displacements as large as thermal motion's at 600 K the cubic forces are 33.3% of the harmonic ones, and we trust force constants of the lattice at rest only up to 30%. The fitted force constants give no imaginary phonon.", "Its phonons' widths are on average 22.1% of their frequencies, counting none as over 100%, where we trust this perturbation theory only up to 8%. Without four-phonon scattering, whose calculated rates are unsure once they are so high, the mean width would be 14.6%. The solution itself came to 0.98 W/(m K), as a mean over directions. That and the figures below may be far off, and count as no values. In our tests, crystals that were too anharmonic mostly came out at 0.4 to 0.9 times their measured conductivities, but CuI at 4 times. The force constants were fitted to the forces in 74 randomly displaced supercells, without the long-range forces of Born charges, which need a gap.", "By direction, the solution came to 0.76 W/(m K) along a, 1.00 along b and 1.20 along c.", "The forces are those of the ferromagnetic state that was calculated, at 0 K. Heat that the spins carry is left out, and so is their scattering of phonons. That scattering would lower the lattice's part, above all where the spins are disordered. In r²SCAN the crystal has no gap, or one of under 0.1 eV. Heat that electrons carry, which is most of a good metal's, is left out, and so is their scattering of phonons. In our test, InAs, InSb and black phosphorus, whose calculated gaps are under 0.1 eV, came within 13% of their measured conductivities. Cu, TiC and θ-TaN came within 15% of the lattice's part in published calculations that have that scattering, but W was 4 times as high. Al was about 2 to 3.5 times as high as published even without it. TiN, HfN, TaC and NbC, which were checked for their high values, were 4 to 9 times as high as published lattice parts.", "The heat capacity is 3.16 MJ/(m³ K). In displacements as large as classical thermal motion's, the cubic forces are 33% of the harmonic ones. The strongest bonds set that figure, which says little of a loosely held atom. Over all the modes, most of which carry little heat, the phonons' widths are on average 22.1% of their frequencies, and would be 14.6% without four-phonon scattering. Four-phonon collisions make 32% of the scattering of those that carry the heat.", "Half of the heat is carried by phonons below 43 cm⁻¹, and nine tenths below 142, in a spectrum that reaches 548 and whose widest gap runs from 437 to 490. Half is carried by free paths of over 3.4 nm, in modes that hold 0.85% of the heat capacity. Half is carried by phonons that are faster than 1.8 km/s, and half by those that live longer than 1.4 ps. These medians follow whichever modes still carry the heat, so more scattering can raise them.", "By frequency, in steps of 25 cm⁻¹ from zero, the shares of the heat are 22, 37, 17, 7, 4, 3, 3, 1 and 1%, with 4% above 225. By branch, counted from the lowest at each wavevector, the first 6 carry 25, 26, 14, 10, 1 and 1%, and the other 48 together 22%.", "These are the 8 modes with the largest shares of the heat on this mesh of 405 wavevectors, each with its number of equivalent wavevectors, its frequency, speed and lifetime, and their joint share: branch 3 at q = (0, 0, 1/5), ×2, 41 cm⁻¹, 5.2 km/s, 3.9 ps, 4.5%; branch 2 at q = (0, 1/9, 0), ×2, 15 cm⁻¹, 2.2 km/s, 16 ps, 2.8%; branch 3 at q = (1/9, 0, 0), ×2, 23 cm⁻¹, 3.0 km/s, 7.1 ps, 2.7%; branch 1 at q = (1/9, 1/9, 0), ×4, 20 cm⁻¹, 1.9 km/s, 11 ps, 2.6%; branch 2 at q = (0, 0, 1/5), ×2, 17 cm⁻¹, 2.2 km/s, 11 ps, 2.4%; branch 2 at q = (1/9, 1/9, 1/5), ×8, 29 cm⁻¹, 2.3 km/s, 3.2 ps, 2.1%; branch 1 at q = (1/9, 1/9, 1/5), ×8, 22 cm⁻¹, 1.7 km/s, 5.2 ps, 1.9%; branch 4 at q = (1/9, 1/9, 1/5), ×8, 52 cm⁻¹, 4.0 km/s, 0.93 ps, 1.9%. The modes nearest Γ also stand for the longer waves that the mesh misses, so their shares, and those of the lowest frequencies, depend on the mesh. The four-phonon rates are sampled at random, so the lifetime and share of a mode that is scattered mostly that way can be far off.", "It would be 22% higher without four-phonon scattering, the same with one isotope of each element, and the same by relaxation times, which treat every collision as resisting the flow. Tunnelling between modes gives 58% of it, or 0.57 W/(m K), which is left out of the shares of the heat above. Our own correction for the longest sound waves, which phono3py's mesh samples poorly, gives 6% of the conductivity. In grains of 100 nm, whose walls scatter every phonon, it is 0.95 W/(m K), or 97% as much. That includes 0.57 W/(m K) of tunnelling, which was calculated again with the walls' scattering added to the modes' widths. Of the heat in those grains, tunnelling aside, half is carried below 46 cm⁻¹ and nine tenths below 150, and the lowest three branches carry 63%. With tunnelling, the conductivity within such a grain is 0.74 W/(m K) along a, 0.96 along b and 1.16 along c. Tunnelling isn't calculated again for the mean values without four-phonon scattering and with one isotope of each element, but is held at 0.57 W/(m K).", "By the fitted force constants, the lowest optical mode at Γ is 39 cm⁻¹, with 58% of its kinetic energy on F (48% on F2) and 42% on Cu; and the lowest mode of the waves that double the cell, at q = (0, 0, 1/2), is 36 cm⁻¹, moving the atoms mostly along a, with 43% of its kinetic energy on Cu, 34% on F (24% on F2) and 23% on Ga. Under 40 cm⁻¹ the fit can be off by tens of cm⁻¹, and can hide a weak instability. A mode can be low because its atoms are heavy, so these shares needn't show which atom is held most loosely.", "At 600 K its phonons are strongly damped. Heat then also shifts their frequencies, which is left out, and can change the value by a third or more.", "A separate calculation of its harmonic spectrum, by frozen waves, found no imaginary mode at its own wavevectors.", "The remaining notes are on the crystal's structure and ground state.", "The magnetic order is undecided, since the lowest states are too close to rank with confidence.", "Without a U, the gap in r²SCAN of a compound with moments on an open d shell can be several times too narrow."]}, "run_times": {"this_property": ["Drawing of randomly displaced supercells: 2 s on 4 vCPUs (AMD EPYC).", "r²SCAN single point, 82 runs (spin-polarised): from 56 s (54 atoms, 36 k-points) to 3.7 min (90 atoms, 3×3×3 k-mesh) on 16 vCPUs (AMD EPYC), summing to 2.6 h.", "phono3py and FourPhonon, phonon Boltzmann transport with three-phonon scattering and randomly sampled four-phonon processes, after a fit of force constants to given forces (18 atoms, 405 three-phonon q-points): 6.9 min on 16 vCPUs (Intel Xeon).", "Together these used 43 vCPU-hours."]}}